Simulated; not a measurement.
{"material": "amorphous Al₂Si₂O₇ on 4H-SiC", "family": "amorphous insulators on GaN and silicon carbide", "design": {"channel": "4H-SiC", "host": "Al", "guest": "Si", "share": 0.5, "nitrogen": 0}, "what": "one periodic stack of amorphous Al₂Si₂O₇ and 4H-SiC(0001), with two interfaces", "formula": "Al20C120H24O82Si140", "method": "Quenched from the melt with the learned potential PET-MAD, and partly relaxed in r²SCAN with the channel's inner planes held. The barriers use this stack's line-up, HSE06 edges for the channel, and dielectric-dependent PBE0 edges for the vibrating glass. The channel is two mirrored halves, whose backs are capped with hydrogen and face each other across a gap.", "check_against_measurements": {"summary": "Barriers for holes were compared with 18 photoemission values from three groups, mostly of simple oxides on GaN. A change of insulator within one group's values was 0.63 eV off, against 1.03 eV for predicting no change, but among the metal oxides alone it was hardly better than predicting no change. Barriers for electrons failed the same check (1.6 eV off, no better than no change), and oxynitrides, the interface's own dipole and the other properties are unchecked.", "properties": {"barrier for holes": {"bar": "missed, with an error in a change of 0.63 eV, where 0.5 was allowed and predicting no change gives 1.03", "least_change_taken_as_resolved": "0.65 eV"}}, "failed": {"barrier for electrons": "an error in a change of 1.63 eV, against a bar of 0.50 and 1.60 for predicting no change"}}, "known_limit": "Against 12 measured cases on GaN and SiC, ten of this method's conduction edges were within about 0.8 eV, as often high as low. MgO's was about 3 eV too low, and that of an oxide of Al and Ti 1.5 eV too high. So a change in the barrier for electrons between insulators was no better than predicting none.", "caveats": ["By our own rule, a cell is partly crystallised if its cations' strongest Bragg peak is over half a perfect crystal's. Glassy ones have 0.15 to 0.4 of it, and some lie between.", "The hybrid's gaps of these glasses can miss those of real films by about 2 eV either way. Silica's is 9.9 eV against a measured 8.9 (Afanas'ev and Stesmans, 2000), and MgO's barriers on GaN are 2.3 eV for holes and 0.1 for electrons, against a measured 1.2 and 2.8 (Supardan and colleagues, 2019)."], "against_photoemission": "This very pair wasn't compared. In the check's Al₂O₃ on 4H-SiC, the insulator's conduction edge over the channel's valence edge is 0.82 eV below one group's measured value, and the barrier for holes is 0.71 eV above one group's measured value. In the check's Al₂Hf₂O₇ on 4H-SiC, the insulator's conduction edge over the channel's valence edge is 0.24 eV below one group's measured value, and the barrier for holes is 1.01 eV above one group's measured value. In the check's SiO₂ on 4H-SiC, the insulator's conduction edge over the channel's valence edge is 0.13 eV above one group's measured value, and the barrier for holes is 0.88 eV above one group's measured value. This design may miss by another amount.", "quench_ps": 13.8, "partly_crystallised": false, "strongest_bragg_peak_of_the_cations": 0.17, "barriers_ev": {"electrons": 1.51, "holes": 3.908}, "r2scan_gap_at_one_k_point_ev": 1.696, "largest_force_left_ev_angstrom": 0.127, "structure_from_learned_potential": {"lattice_angstrom": [[9.228, 5.328, 0.0], [-9.228, 5.328, 0.0], [0.0, 0.0, 46.302]], "sites_fractional": [["Si", 0.0039, 0.5045, 0.591], ["Si", 0.1645, 0.8345, 0.5917], ["Si", 0.0006, 0.0013, 0.5903], ["Si", 0.1655, 0.3345, 0.5925], ["Si", 0.3304, 0.6682, 0.5919], ["Si", 0.3392, 0.17, 0.5924], ["Si", 0.4995, 0.5077, 0.5932], ["Si", 0.6704, 0.8397, 0.5911], ["Si", 0.5006, 0.002, 0.5913], ["Si", 0.6685, 0.3365, 0.5911], ["Si", 0.837, 0.673, 0.5931], ["Si", 0.8344, 0.1665, 0.5889], ["C", 0.1663, 0.6699, 0.5774], ["C", 0.3332, 0.0011, 0.5784], ["C", 0.1705, 0.1691, 0.5795], ["C", 0.3318, 0.5014, 0.5787], ["C", 0.5007, 0.8349, 0.5789], ["C", 0.5019, 0.3397, 0.5788], ["C", 0.6685, 0.6706, 0.5792], ["C", 0.8357, 0.0025, 0.5763], ["C", 0.668, 0.1685, 0.5776], ["C", 0.8353, 0.5039, 0.5793], ["C", 0.0011, 0.8363, 0.5777], ["C", 0.9998, 0.3356, 0.5777], ["Si", 0.1665, 0.6672, 0.5371], ["Si", 0.3329, 0.9999, 0.5376], ["Si", 0.1679, 0.1672, 0.5379], ["Si", 0.333, 0.5, 0.5379], ["Si", 0.4999, 0.8335, 0.5377], ["Si", 0.5, 0.3348, 0.5378], ["Si", 0.6668, 0.6671, 0.538], ["Si", 0.8336, 0.0, 0.5364], ["Si", 0.6668, 0.1669, 0.537], ["Si", 0.8336, 0.5008, 0.5378], ["Si", 0.0001, 0.8336, 0.5373], ["Si", 0.0001, 0.334, 0.5371], ["C", 0.1667, 0.5, 0.524], ["C", 0.3333, 0.8333, 0.524], ["C", 0.1667, 1.0, 0.524], ["C", 0.3333, 0.3333, 0.524], ["C", 0.5, 0.6667, 0.524], ["C", 0.5, 0.1667, 0.524], ["C", 0.6667, 0.5, 0.524], ["C", 0.8333, 0.8333, 0.524], ["C", 0.6667, 1.0, 0.524], ["C", 0.8333, 0.3333, 0.524], ["C", 0.0, 0.6667, 0.524], ["C", 0.0, 0.1667, 0.524], ["Si", 0.1667, 0.5, 0.4831], ["Si", 0.3333, 0.8333, 0.4831], ["Si", 0.1667, 1.0, 0.4831], ["Si", 0.3333, 0.3333, 0.4831], ["Si", 0.5, 0.6667, 0.4831], ["Si", 0.5, 0.1667, 0.4831], ["Si", 0.6667, 0.5, 0.4831], ["Si", 0.8333, 0.8333, 0.4831], ["Si", 0.6667, 1.0, 0.4831], ["Si", 0.8333, 0.3333, 0.4831], ["Si", 0.0, 0.6667, 0.4831], ["Si", 0.0, 0.1667, 0.4831], ["C", 0.1667, 0.6667, 0.4695], ["C", 0.3333, 0.0, 0.4695], ["C", 0.1667, 0.1667, 0.4695], ["C", 0.3333, 0.5, 0.4695], ["C", 0.5, 0.8333, 0.4695], ["C", 0.5, 0.3333, 0.4695], ["C", 0.6667, 0.6667, 0.4695], ["C", 0.8333, 0.0, 0.4695], ["C", 0.6667, 0.1667, 0.4695], ["C", 0.8333, 0.5, 0.4695], ["C", 0.0, 0.8333, 0.4695], ["C", 0.0, 0.3333, 0.4695], ["Si", 0.1667, 0.6667, 0.4287], ["Si", 0.3333, 0.0, 0.4287], ["Si", 0.1667, 0.1667, 0.4287], ["Si", 0.3333, 0.5, 0.4287], ["Si", 0.5, 0.8333, 0.4287], ["Si", 0.5, 0.3333, 0.4287], ["Si", 0.6667, 0.6667, 0.4287], ["Si", 0.8333, 0.0, 0.4287], ["Si", 0.6667, 0.1667, 0.4287], ["Si", 0.8333, 0.5, 0.4287], ["Si", 0.0, 0.8333, 0.4287], ["Si", 0.0, 0.3333, 0.4287], ["C", 1.0, 0.5, 0.4152], ["C", 0.1667, 0.8333, 0.4152], ["C", 0.0, 0.0, 0.4152], ["C", 0.1667, 0.3333, 0.4152], ["C", 0.3333, 0.6667, 0.4152], ["C", 0.3333, 0.1667, 0.4152], ["C", 0.5, 0.5, 0.4152], ["C", 0.6667, 0.8333, 0.4152], ["C", 0.5, 1.0, 0.4152], ["C", 0.6667, 0.3333, 0.4152], ["C", 0.8333, 0.6667, 0.4152], ["C", 0.8333, 0.1667, 0.4152], ["Si", 1.0, 0.5, 0.3743], ["Si", 0.1667, 0.8333, 0.3743], ["Si", 0.0, 0.0, 0.3743], ["Si", 0.1667, 0.3333, 0.3743], ["Si", 0.3333, 0.6667, 0.3743], ["Si", 0.3333, 0.1667, 0.3743], ["Si", 0.5, 0.5, 0.3743], ["Si", 0.6667, 0.8333, 0.3743], ["Si", 0.5, 1.0, 0.3743], ["Si", 0.6667, 0.3333, 0.3743], ["Si", 0.8333, 0.6667, 0.3743], ["Si", 0.8333, 0.1667, 0.3743], ["C", 0.1667, 0.6667, 0.3607], ["C", 0.3333, 0.0, 0.3607], ["C", 0.1667, 0.1667, 0.3607], ["C", 0.3333, 0.5, 0.3607], ["C", 0.5, 0.8333, 0.3607], ["C", 0.5, 0.3333, 0.3607], ["C", 0.6667, 0.6667, 0.3607], ["C", 0.8333, 0.0, 0.3607], ["C", 0.6667, 0.1667, 0.3607], ["C", 0.8333, 0.5, 0.3607], ["C", 0.0, 0.8333, 0.3607], ["C", 0.0, 0.3333, 0.3607], ["H", 0.1667, 0.6667, 0.3376], ["H", 0.3333, 0.0, 0.3376], ["H", 0.1667, 0.1667, 0.3376], ["H", 0.3333, 0.5, 0.3376], ["H", 0.5, 0.8333, 0.3376], ["H", 0.5, 0.3333, 0.3376], ["H", 0.6667, 0.6667, 0.3376], ["H", 0.8333, 0.0, 0.3376], ["H", 0.6667, 0.1667, 0.3376], ["H", 0.8333, 0.5, 0.3376], ["H", 0.0, 0.8333, 0.3376], ["H", 0.0, 0.3333, 0.3376], ["Si", 0.0022, 0.5041, 0.0004], ["Si", 0.1621, 0.8331, 0.999], ["Si", 0.0027, 0.0107, 0.9994], ["Si", 0.172, 0.3406, 0.9983], ["Si", 0.3366, 0.6783, 0.9985], ["Si", 0.3354, 0.1736, 0.998], ["Si", 0.5024, 0.5059, 0.0001], ["Si", 0.6653, 0.8326, 0.001], ["Si", 0.5026, 0.0064, 0.0011], ["Si", 0.6703, 0.339, 0.9993], ["Si", 0.8302, 0.6705, 0.9995], ["Si", 0.8347, 0.1735, 0.9992], ["C", 0.168, 0.67, 0.0133], ["C", 0.3316, 0.0032, 0.0122], ["C", 0.1695, 0.1727, 0.0133], ["C", 0.336, 0.5091, 0.0126], ["C", 0.5018, 0.8386, 0.0139], ["C", 0.503, 0.3377, 0.0129], ["C", 0.6669, 0.6689, 0.0148], ["C", 0.8325, 0.0046, 0.0125], ["C", 0.6688, 0.1725, 0.0137], ["C", 0.8353, 0.5061, 0.0133], ["C", 0.998, 0.8387, 0.0125], ["C", 0.0028, 0.3367, 0.0132], ["Si", 0.1671, 0.6669, 0.0541], ["Si", 0.3326, 0.0008, 0.0537], ["Si", 0.1674, 0.1678, 0.0539], ["Si", 0.3335, 0.5018, 0.0537], ["Si", 0.4999, 0.8336, 0.0545], ["Si", 0.5006, 0.3338, 0.0539], ["Si", 0.6666, 0.6665, 0.0548], ["Si", 0.8333, 0.0012, 0.054], ["Si", 0.6672, 0.1679, 0.0544], ["Si", 0.8334, 0.5011, 0.0542], ["Si", 0.9996, 0.8344, 0.0538], ["Si", 0.0008, 0.3337, 0.054], ["C", 0.1667, 0.5, 0.0679], ["C", 0.3333, 0.8333, 0.0679], ["C", 0.1667, 1.0, 0.0679], ["C", 0.3333, 0.3333, 0.0679], ["C", 0.5, 0.6667, 0.0679], ["C", 0.5, 0.1667, 0.0679], ["C", 0.6667, 0.5, 0.0679], ["C", 0.8333, 0.8333, 0.0679], ["C", 0.6667, 1.0, 0.0679], ["C", 0.8333, 0.3333, 0.0679], ["C", 0.0, 0.6667, 0.0679], ["C", 0.0, 0.1667, 0.0679], ["Si", 0.1667, 0.5, 0.1088], ["Si", 0.3333, 0.8333, 0.1088], ["Si", 0.1667, 1.0, 0.1088], ["Si", 0.3333, 0.3333, 0.1088], ["Si", 0.5, 0.6667, 0.1088], ["Si", 0.5, 0.1667, 0.1088], ["Si", 0.6667, 0.5, 0.1088], ["Si", 0.8333, 0.8333, 0.1088], ["Si", 0.6667, 1.0, 0.1088], ["Si", 0.8333, 0.3333, 0.1088], ["Si", 0.0, 0.6667, 0.1088], ["Si", 0.0, 0.1667, 0.1088], ["C", 0.1667, 0.6667, 0.1224], ["C", 0.3333, 0.0, 0.1224], ["C", 0.1667, 0.1667, 0.1224], ["C", 0.3333, 0.5, 0.1224], ["C", 0.5, 0.8333, 0.1224], ["C", 0.5, 0.3333, 0.1224], ["C", 0.6667, 0.6667, 0.1224], ["C", 0.8333, 0.0, 0.1224], ["C", 0.6667, 0.1667, 0.1224], ["C", 0.8333, 0.5, 0.1224], ["C", 0.0, 0.8333, 0.1224], ["C", 0.0, 0.3333, 0.1224], ["Si", 0.1667, 0.6667, 0.1631], ["Si", 0.3333, 0.0, 0.1631], ["Si", 0.1667, 0.1667, 0.1631], ["Si", 0.3333, 0.5, 0.1631], ["Si", 0.5, 0.8333, 0.1631], ["Si", 0.5, 0.3333, 0.1631], ["Si", 0.6667, 0.6667, 0.1631], ["Si", 0.8333, 0.0, 0.1631], ["Si", 0.6667, 0.1667, 0.1631], ["Si", 0.8333, 0.5, 0.1631], ["Si", 0.0, 0.8333, 0.1631], ["Si", 0.0, 0.3333, 0.1631], ["C", 1.0, 0.5, 0.1766], ["C", 0.1667, 0.8333, 0.1766], ["C", 0.0, 0.0, 0.1766], ["C", 0.1667, 0.3333, 0.1766], ["C", 0.3333, 0.6667, 0.1766], ["C", 0.3333, 0.1667, 0.1766], ["C", 0.5, 0.5, 0.1766], ["C", 0.6667, 0.8333, 0.1766], ["C", 0.5, 1.0, 0.1766], ["C", 0.6667, 0.3333, 0.1766], ["C", 0.8333, 0.6667, 0.1766], ["C", 0.8333, 0.1667, 0.1766], ["Si", 1.0, 0.5, 0.2175], ["Si", 0.1667, 0.8333, 0.2175], ["Si", 0.0, 0.0, 0.2175], ["Si", 0.1667, 0.3333, 0.2175], ["Si", 0.3333, 0.6667, 0.2175], ["Si", 0.3333, 0.1667, 0.2175], ["Si", 0.5, 0.5, 0.2175], ["Si", 0.6667, 0.8333, 0.2175], ["Si", 0.5, 1.0, 0.2175], ["Si", 0.6667, 0.3333, 0.2175], ["Si", 0.8333, 0.6667, 0.2175], ["Si", 0.8333, 0.1667, 0.2175], ["C", 0.1667, 0.6667, 0.2311], ["C", 0.3333, 0.0, 0.2311], ["C", 0.1667, 0.1667, 0.2311], ["C", 0.3333, 0.5, 0.2311], ["C", 0.5, 0.8333, 0.2311], ["C", 0.5, 0.3333, 0.2311], ["C", 0.6667, 0.6667, 0.2311], ["C", 0.8333, 0.0, 0.2311], ["C", 0.6667, 0.1667, 0.2311], ["C", 0.8333, 0.5, 0.2311], ["C", 0.0, 0.8333, 0.2311], ["C", 0.0, 0.3333, 0.2311], ["H", 0.1667, 0.6667, 0.2542], ["H", 0.3333, 0.0, 0.2542], ["H", 0.1667, 0.1667, 0.2542], ["H", 0.3333, 0.5, 0.2542], ["H", 0.5, 0.8333, 0.2542], ["H", 0.5, 0.3333, 0.2542], ["H", 0.6667, 0.6667, 0.2542], ["H", 0.8333, 0.0, 0.2542], ["H", 0.6667, 0.1667, 0.2542], ["H", 0.8333, 0.5, 0.2542], ["H", 0.0, 0.8333, 0.2542], ["H", 0.0, 0.3333, 0.2542], ["O", 0.8506, 0.1573, 0.6261], ["O", 0.0455, 0.6716, 0.6729], ["O", 0.4793, 0.8332, 0.8042], ["Al", 0.9939, 0.3334, 0.6419], ["O", 0.6225, 0.63, 0.9159], ["O", 0.261, 0.995, 0.8705], ["Si", 0.4765, 0.5546, 0.6622], ["Al", 0.1355, 0.8134, 0.9282], ["O", 0.0864, 0.9401, 0.6802], ["Si", 0.7136, 0.5826, 0.6999], ["Si", 0.8415, 0.0023, 0.6407], ["O", 0.0008, 0.0338, 0.9643], ["Al", 0.408, 0.0478, 0.8937], ["Al", 0.0012, 0.0321, 0.6994], ["O", 0.9857, 0.4874, 0.9651], ["O", 0.4627, 0.3189, 0.7853], ["O", 0.5996, 0.4944, 0.8663], ["Al", 0.4776, 0.524, 0.8939], ["Si", 0.4499, 0.7931, 0.6907], ["Si", 0.5759, 0.2745, 0.7964], ["O", 0.9179, 0.3125, 0.6754], ["O", 0.4087, 0.6418, 0.8818], ["O", 0.3267, 0.9562, 0.8183], ["Al", 0.347, 0.3524, 0.9475], ["O", 0.8366, 0.6597, 0.8223], ["Al", 0.7462, 0.3385, 0.74], ["O", 0.9651, 0.0693, 0.9016], ["O", 0.6557, 0.3144, 0.6263], ["O", 0.6949, 0.8745, 0.6261], ["O", 0.1146, 0.9594, 0.921], ["O", 0.6559, 0.6364, 0.7269], ["Si", 0.9985, 0.9994, 0.9308], ["O", 0.2052, 0.7243, 0.8513], ["Al", 0.2667, 0.4719, 0.7092], ["O", 0.5481, 0.8728, 0.9216], ["O", 0.8516, 0.6874, 0.6276], ["O", 0.6305, 0.7193, 0.8183], ["O", 0.5281, 0.7263, 0.6703], ["O", 0.0285, 0.6558, 0.9078], ["O", 0.8363, 0.7225, 0.6847], ["O", 0.8674, 0.2801, 0.733], ["O", 0.5074, 0.026, 0.6264], ["O", 0.8782, 0.8071, 0.8715], ["O", 0.6976, 0.3415, 0.9638], ["O", 0.022, 0.5025, 0.6272], ["Si", 0.5143, 0.1718, 0.6402], ["Si", 0.1464, 0.7976, 0.7612], ["Al", 0.3338, 0.3608, 0.7713], ["O", 0.3327, 0.0166, 0.7111], ["O", 0.3327, 0.9066, 0.922], ["O", 0.8378, 0.1983, 0.9637], ["Si", 0.2997, 0.895, 0.8511], ["O", 0.3628, 0.44, 0.7357], ["Al", 0.0431, 0.0349, 0.7718], ["O", 0.343, 0.1976, 0.9632], ["O", 0.3175, 0.853, 0.7659], ["O", 0.3866, 0.6723, 0.7172], ["O", 0.5473, 0.9614, 0.7004], ["O", 0.506, 0.509, 0.9646], ["O", 0.6221, 0.8168, 0.7543], ["O", 0.495, 0.5278, 0.6281], ["Al", 0.9662, 0.7787, 0.6569], ["Si", 0.9623, 0.4963, 0.8945], ["O", 0.8081, 0.4997, 0.715], ["O", 0.7034, 0.9045, 0.8738], ["Si", 0.4621, 0.6736, 0.809], ["O", 0.1425, 0.8079, 0.9651], ["O", 0.1604, 0.2173, 0.7732], ["O", 0.4242, 0.5664, 0.7804], ["O", 0.1103, 0.75, 0.7257], ["Al", 0.1825, 0.6877, 0.6457], ["O", 0.0992, 0.4817, 0.7112], ["Si", 0.6322, 0.3556, 0.8648], ["O", 0.5833, 0.2085, 0.7288], ["Si", 0.4352, 0.8676, 0.9444], ["O", 0.3042, 0.7898, 0.6763], ["O", 0.1476, 0.817, 0.6273], ["O", 0.0284, 0.6424, 0.7754], ["Si", 0.5012, 0.0886, 0.7048], ["O", 0.8062, 0.6688, 0.9639], ["O", 0.9364, 0.9624, 0.7353], ["Al", 0.5283, 0.8352, 0.8855], ["O", 0.655, 0.8057, 0.966], ["O", 0.3315, 0.5708, 0.8297], ["O", 0.5087, 0.0051, 0.9658], ["O", 0.8657, 0.0118, 0.6743], ["O", 0.9781, 0.9935, 0.6258], ["Si", 0.8362, 0.9096, 0.89], ["O", 0.6221, 0.3116, 0.8305], ["Al", 0.1961, 0.8692, 0.6949], ["Si", 0.8444, 0.3458, 0.9513], ["O", 0.0736, 0.4697, 0.876], ["O", 0.3129, 0.4643, 0.6738], ["O", 0.358, 0.3683, 0.9105], ["O", 0.348, 0.7162, 0.9629], ["O", 0.3145, 0.6717, 0.6263], ["O", 0.194, 0.349, 0.9637], ["O", 0.1192, 0.9256, 0.7689], ["Al", 0.7717, 0.8078, 0.7455], ["O", 0.5459, 0.1129, 0.7875], ["O", 0.4565, 0.937, 0.8688], ["O", 0.0744, 0.2274, 0.7065], ["O", 0.7362, 0.3953, 0.7776], ["O", 0.863, 0.3653, 0.9167], ["Si", 0.6967, 0.7064, 0.9456], ["O", 0.5505, 0.226, 0.8866], ["O", 0.3689, 0.1714, 0.6276], ["O", 0.5771, 0.4965, 0.6785], ["O", 0.8171, 0.4769, 0.8709], ["O", 0.7941, 0.7003, 0.7738], ["O", 0.5345, 0.1743, 0.6739], ["Al", 0.2432, 0.5877, 0.8604], ["Si", 0.9744, 0.3023, 0.7072], ["Al", 0.8571, 0.5846, 0.7881], ["O", 0.8995, 0.9433, 0.7983], ["Al", 0.4917, 0.6397, 0.7445], ["O", 0.83, 0.8518, 0.9253], ["Si", 0.7905, 0.777, 0.8055], ["Al", 0.0043, 0.5834, 0.7071], ["O", 0.1397, 0.3251, 0.627], ["Si", 0.4228, 0.9404, 0.7932], ["Al", 0.7952, 0.6328, 0.8609]]}, "structure_after_r2scan": {"lattice_angstrom": [[9.228, 5.328, 0.0], [-9.228, 5.328, 0.0], [0.0, 0.0, 46.302]], "sites_fractional": [["Si", 0.0018, 0.5001, 0.591], ["Si", 0.1629, 0.8302, 0.5921], ["Si", 0.9989, 0.9978, 0.5907], ["Si", 0.1645, 0.3308, 0.5926], ["Si", 0.3296, 0.6641, 0.592], ["Si", 0.3373, 0.166, 0.5928], ["Si", 0.4976, 0.5023, 0.5931], ["Si", 0.6675, 0.8352, 0.5913], ["Si", 0.4985, 0.9979, 0.5913], ["Si", 0.666, 0.3318, 0.5918], ["Si", 0.8344, 0.6687, 0.5934], ["Si", 0.8318, 0.1618, 0.589], ["C", 0.1651, 0.6661, 0.5775], ["C", 0.3311, 0.9973, 0.5786], ["C", 0.1689, 0.1655, 0.5797], ["C", 0.3308, 0.4979, 0.5788], ["C", 0.4989, 0.8315, 0.5789], ["C", 0.5005, 0.3357, 0.5791], ["C", 0.6663, 0.6667, 0.5795], ["C", 0.8337, 0.9986, 0.5765], ["C", 0.6664, 0.1651, 0.5778], ["C", 0.8332, 0.4999, 0.5797], ["C", 0.9995, 0.8328, 0.5782], ["C", 0.9979, 0.3315, 0.5779], ["Si", 0.1663, 0.6667, 0.5372], ["Si", 0.3323, 0.9991, 0.5377], ["Si", 0.1678, 0.1666, 0.538], ["Si", 0.3328, 0.4993, 0.5379], ["Si", 0.4996, 0.8328, 0.5377], ["Si", 0.4998, 0.3341, 0.5379], ["Si", 0.6665, 0.6665, 0.538], ["Si", 0.8332, 0.9995, 0.5365], ["Si", 0.6666, 0.1664, 0.5371], ["Si", 0.8331, 0.5001, 0.5379], ["Si", 1.0, 0.8331, 0.5375], ["Si", 0.9997, 0.3333, 0.5371], ["C", 0.1667, 0.5, 0.524], ["C", 0.3333, 0.8333, 0.524], ["C", 0.1667, 1.0, 0.524], ["C", 0.3333, 0.3333, 0.524], ["C", 0.5, 0.6667, 0.524], ["C", 0.5, 0.1667, 0.524], ["C", 0.6667, 0.5, 0.524], ["C", 0.8333, 0.8333, 0.524], ["C", 0.6667, 1.0, 0.524], ["C", 0.8333, 0.3333, 0.524], ["C", 0.0, 0.6667, 0.524], ["C", 0.0, 0.1667, 0.524], ["Si", 0.1667, 0.5, 0.4831], ["Si", 0.3333, 0.8333, 0.4831], ["Si", 0.1667, 1.0, 0.4831], ["Si", 0.3333, 0.3333, 0.4831], ["Si", 0.5, 0.6667, 0.4831], ["Si", 0.5, 0.1667, 0.4831], ["Si", 0.6667, 0.5, 0.4831], ["Si", 0.8333, 0.8333, 0.4831], ["Si", 0.6667, 1.0, 0.4831], ["Si", 0.8333, 0.3333, 0.4831], ["Si", 0.0, 0.6667, 0.4831], ["Si", 0.0, 0.1667, 0.4831], ["C", 0.1667, 0.6667, 0.4695], ["C", 0.3333, 0.0, 0.4695], ["C", 0.1667, 0.1667, 0.4695], ["C", 0.3333, 0.5, 0.4695], ["C", 0.5, 0.8333, 0.4695], ["C", 0.5, 0.3333, 0.4695], ["C", 0.6667, 0.6667, 0.4695], ["C", 0.8333, 0.0, 0.4695], ["C", 0.6667, 0.1667, 0.4695], ["C", 0.8333, 0.5, 0.4695], ["C", 0.0, 0.8333, 0.4695], ["C", 0.0, 0.3333, 0.4695], ["Si", 0.1667, 0.6667, 0.4287], ["Si", 0.3333, 0.0, 0.4287], ["Si", 0.1667, 0.1667, 0.4287], ["Si", 0.3333, 0.5, 0.4287], ["Si", 0.5, 0.8333, 0.4287], ["Si", 0.5, 0.3333, 0.4287], ["Si", 0.6667, 0.6667, 0.4287], ["Si", 0.8333, 0.0, 0.4287], ["Si", 0.6667, 0.1667, 0.4287], ["Si", 0.8333, 0.5, 0.4287], ["Si", 0.0, 0.8333, 0.4287], ["Si", 0.0, 0.3333, 0.4287], ["C", 1.0, 0.5, 0.4152], ["C", 0.1667, 0.8333, 0.4152], ["C", 0.0, 0.0, 0.4152], ["C", 0.1667, 0.3333, 0.4152], ["C", 0.3333, 0.6667, 0.4152], ["C", 0.3333, 0.1667, 0.4152], ["C", 0.5, 0.5, 0.4152], ["C", 0.6667, 0.8333, 0.4152], ["C", 0.5, 1.0, 0.4152], ["C", 0.6667, 0.3333, 0.4152], ["C", 0.8333, 0.6667, 0.4152], ["C", 0.8333, 0.1667, 0.4152], ["Si", 1.0, 0.5, 0.3743], ["Si", 0.1667, 0.8333, 0.3743], ["Si", 0.0, 0.0, 0.3743], ["Si", 0.1667, 0.3333, 0.3743], ["Si", 0.3333, 0.6667, 0.3743], ["Si", 0.3333, 0.1667, 0.3743], ["Si", 0.5, 0.5, 0.3743], ["Si", 0.6667, 0.8333, 0.3743], ["Si", 0.5, 1.0, 0.3743], ["Si", 0.6667, 0.3333, 0.3743], ["Si", 0.8333, 0.6667, 0.3743], ["Si", 0.8333, 0.1667, 0.3743], ["C", 0.1667, 0.6667, 0.3607], ["C", 0.3333, 0.0, 0.3607], ["C", 0.1667, 0.1667, 0.3607], ["C", 0.3333, 0.5, 0.3607], ["C", 0.5, 0.8333, 0.3607], ["C", 0.5, 0.3333, 0.3607], ["C", 0.6667, 0.6667, 0.3607], ["C", 0.8333, 0.0, 0.3607], ["C", 0.6667, 0.1667, 0.3607], ["C", 0.8333, 0.5, 0.3607], ["C", 0.0, 0.8333, 0.3607], ["C", 0.0, 0.3333, 0.3607], ["H", 0.1667, 0.6667, 0.3376], ["H", 0.3333, 0.0, 0.3376], ["H", 0.1667, 0.1667, 0.3376], ["H", 0.3333, 0.5, 0.3376], ["H", 0.5, 0.8333, 0.3376], ["H", 0.5, 0.3333, 0.3376], ["H", 0.6667, 0.6667, 0.3376], ["H", 0.8333, 0.0, 0.3376], ["H", 0.6667, 0.1667, 0.3376], ["H", 0.8333, 0.5, 0.3376], ["H", 0.0, 0.8333, 0.3376], ["H", 0.0, 0.3333, 0.3376], ["Si", 0.0011, 0.5001, 0.0008], ["Si", 0.1614, 0.8287, 0.9994], ["Si", 0.0015, 0.0056, 0.9994], ["Si", 0.1719, 0.3372, 0.9988], ["Si", 0.3359, 0.6742, 0.9993], ["Si", 0.3351, 0.1699, 0.9986], ["Si", 0.5031, 0.5037, 0.0009], ["Si", 0.6648, 0.8288, 0.0011], ["Si", 0.5021, 0.0019, 0.0011], ["Si", 0.6699, 0.3351, 0.9999], ["Si", 0.8296, 0.6658, 0.0002], ["Si", 0.8343, 0.1693, 0.0], ["C", 0.1672, 0.6662, 0.0136], ["C", 0.3317, 0.9998, 0.0121], ["C", 0.1682, 0.1686, 0.0133], ["C", 0.3362, 0.5059, 0.0129], ["C", 0.5019, 0.8354, 0.0142], ["C", 0.5028, 0.3353, 0.013], ["C", 0.667, 0.6662, 0.0152], ["C", 0.8322, 0.0007, 0.0125], ["C", 0.6676, 0.1683, 0.0139], ["C", 0.835, 0.5024, 0.0137], ["C", 0.9978, 0.8353, 0.0125], ["C", 0.0031, 0.3337, 0.0135], ["Si", 0.1668, 0.6661, 0.0542], ["Si", 0.3325, 0.0, 0.0536], ["Si", 0.1669, 0.1668, 0.0539], ["Si", 0.3336, 0.5014, 0.0539], ["Si", 0.5001, 0.8332, 0.0545], ["Si", 0.5007, 0.3335, 0.054], ["Si", 0.6665, 0.6661, 0.055], ["Si", 0.8331, 0.0003, 0.054], ["Si", 0.6668, 0.167, 0.0544], ["Si", 0.8334, 0.5005, 0.0543], ["Si", 0.9995, 0.8338, 0.0538], ["Si", 0.001, 0.3332, 0.0541], ["C", 0.1667, 0.5, 0.0679], ["C", 0.3333, 0.8333, 0.0679], ["C", 0.1667, 1.0, 0.0679], ["C", 0.3333, 0.3333, 0.0679], ["C", 0.5, 0.6667, 0.0679], ["C", 0.5, 0.1667, 0.0679], ["C", 0.6667, 0.5, 0.0679], ["C", 0.8333, 0.8333, 0.0679], ["C", 0.6667, 1.0, 0.0679], ["C", 0.8333, 0.3333, 0.0679], ["C", 0.0, 0.6667, 0.0679], ["C", 0.0, 0.1667, 0.0679], ["Si", 0.1667, 0.5, 0.1088], ["Si", 0.3333, 0.8333, 0.1088], ["Si", 0.1667, 1.0, 0.1088], ["Si", 0.3333, 0.3333, 0.1088], ["Si", 0.5, 0.6667, 0.1088], ["Si", 0.5, 0.1667, 0.1088], ["Si", 0.6667, 0.5, 0.1088], ["Si", 0.8333, 0.8333, 0.1088], ["Si", 0.6667, 1.0, 0.1088], ["Si", 0.8333, 0.3333, 0.1088], ["Si", 0.0, 0.6667, 0.1088], ["Si", 0.0, 0.1667, 0.1088], ["C", 0.1667, 0.6667, 0.1224], ["C", 0.3333, 0.0, 0.1224], ["C", 0.1667, 0.1667, 0.1224], ["C", 0.3333, 0.5, 0.1224], ["C", 0.5, 0.8333, 0.1224], ["C", 0.5, 0.3333, 0.1224], ["C", 0.6667, 0.6667, 0.1224], ["C", 0.8333, 0.0, 0.1224], ["C", 0.6667, 0.1667, 0.1224], ["C", 0.8333, 0.5, 0.1224], ["C", 0.0, 0.8333, 0.1224], ["C", 0.0, 0.3333, 0.1224], ["Si", 0.1667, 0.6667, 0.1631], ["Si", 0.3333, 0.0, 0.1631], ["Si", 0.1667, 0.1667, 0.1631], ["Si", 0.3333, 0.5, 0.1631], ["Si", 0.5, 0.8333, 0.1631], ["Si", 0.5, 0.3333, 0.1631], ["Si", 0.6667, 0.6667, 0.1631], ["Si", 0.8333, 0.0, 0.1631], ["Si", 0.6667, 0.1667, 0.1631], ["Si", 0.8333, 0.5, 0.1631], ["Si", 0.0, 0.8333, 0.1631], ["Si", 0.0, 0.3333, 0.1631], ["C", 1.0, 0.5, 0.1766], ["C", 0.1667, 0.8333, 0.1766], ["C", 0.0, 0.0, 0.1766], ["C", 0.1667, 0.3333, 0.1766], ["C", 0.3333, 0.6667, 0.1766], ["C", 0.3333, 0.1667, 0.1766], ["C", 0.5, 0.5, 0.1766], ["C", 0.6667, 0.8333, 0.1766], ["C", 0.5, 1.0, 0.1766], ["C", 0.6667, 0.3333, 0.1766], ["C", 0.8333, 0.6667, 0.1766], ["C", 0.8333, 0.1667, 0.1766], ["Si", 1.0, 0.5, 0.2175], ["Si", 0.1667, 0.8333, 0.2175], ["Si", 0.0, 0.0, 0.2175], ["Si", 0.1667, 0.3333, 0.2175], ["Si", 0.3333, 0.6667, 0.2175], ["Si", 0.3333, 0.1667, 0.2175], ["Si", 0.5, 0.5, 0.2175], ["Si", 0.6667, 0.8333, 0.2175], ["Si", 0.5, 1.0, 0.2175], ["Si", 0.6667, 0.3333, 0.2175], ["Si", 0.8333, 0.6667, 0.2175], ["Si", 0.8333, 0.1667, 0.2175], ["C", 0.1667, 0.6667, 0.2311], ["C", 0.3333, 0.0, 0.2311], ["C", 0.1667, 0.1667, 0.2311], ["C", 0.3333, 0.5, 0.2311], ["C", 0.5, 0.8333, 0.2311], ["C", 0.5, 0.3333, 0.2311], ["C", 0.6667, 0.6667, 0.2311], ["C", 0.8333, 0.0, 0.2311], ["C", 0.6667, 0.1667, 0.2311], ["C", 0.8333, 0.5, 0.2311], ["C", 0.0, 0.8333, 0.2311], ["C", 0.0, 0.3333, 0.2311], ["H", 0.1667, 0.6667, 0.2542], ["H", 0.3333, 0.0, 0.2542], ["H", 0.1667, 0.1667, 0.2542], ["H", 0.3333, 0.5, 0.2542], ["H", 0.5, 0.8333, 0.2542], ["H", 0.5, 0.3333, 0.2542], ["H", 0.6667, 0.6667, 0.2542], ["H", 0.8333, 0.0, 0.2542], ["H", 0.6667, 0.1667, 0.2542], ["H", 0.8333, 0.5, 0.2542], ["H", 0.0, 0.8333, 0.2542], ["H", 0.0, 0.3333, 0.2542], ["O", 0.8467, 0.1507, 0.6265], ["O", 0.038, 0.6564, 0.6731], ["O", 0.4666, 0.804, 0.804], ["Al", 0.9915, 0.3258, 0.6415], ["O", 0.6148, 0.6135, 0.9158], ["O", 0.2523, 0.9701, 0.8705], ["Si", 0.4694, 0.5339, 0.6622], ["Al", 0.1301, 0.7956, 0.9288], ["O", 0.0727, 0.9186, 0.6809], ["Si", 0.7024, 0.5548, 0.7], ["Si", 0.8367, 0.9944, 0.6407], ["O", 0.999, 0.0244, 0.964], ["Al", 0.4004, 0.0258, 0.8934], ["Al", 0.9901, 0.0116, 0.6996], ["O", 0.9824, 0.4797, 0.9654], ["O", 0.4528, 0.2915, 0.786], ["O", 0.5945, 0.4723, 0.8666], ["Al", 0.4733, 0.5049, 0.8937], ["Si", 0.4389, 0.7677, 0.6915], ["Si", 0.5674, 0.2478, 0.7966], ["O", 0.9183, 0.3047, 0.6754], ["O", 0.4015, 0.6207, 0.882], ["O", 0.3153, 0.9283, 0.8183], ["Al", 0.3445, 0.3434, 0.9477], ["O", 0.8271, 0.6345, 0.8222], ["Al", 0.7338, 0.3106, 0.7397], ["O", 0.9558, 0.0465, 0.9016], ["O", 0.6518, 0.3068, 0.6271], ["O", 0.6896, 0.8671, 0.6264], ["O", 0.1057, 0.9387, 0.9214], ["O", 0.6426, 0.6022, 0.7275], ["Si", 0.988, 0.9773, 0.931], ["O", 0.1964, 0.6981, 0.8514], ["Al", 0.2556, 0.4426, 0.7094], ["O", 0.5422, 0.8578, 0.9214], ["O", 0.8451, 0.6796, 0.628], ["O", 0.6193, 0.6906, 0.818], ["O", 0.5216, 0.7044, 0.6715], ["O", 0.0276, 0.637, 0.9081], ["O", 0.8256, 0.6997, 0.6863], ["O", 0.8536, 0.2508, 0.7324], ["O", 0.5037, 0.0183, 0.6265], ["O", 0.872, 0.7833, 0.8721], ["O", 0.6957, 0.335, 0.9644], ["O", 0.0188, 0.4956, 0.6274], ["Si", 0.5097, 0.1629, 0.6405], ["Si", 0.1344, 0.7705, 0.7611], ["Al", 0.324, 0.3322, 0.7715], ["O", 0.3196, 0.9929, 0.7104], ["O", 0.3278, 0.8921, 0.9225], ["O", 0.8363, 0.1915, 0.9645], ["Si", 0.29, 0.869, 0.8512], ["O", 0.3511, 0.4106, 0.7359], ["Al", 0.0308, 0.0078, 0.7721], ["O", 0.3449, 0.1944, 0.964], ["O", 0.3059, 0.828, 0.7659], ["O", 0.3762, 0.6451, 0.7178], ["O", 0.5337, 0.9368, 0.7012], ["O", 0.5121, 0.5111, 0.9645], ["O", 0.6122, 0.7859, 0.7543], ["O", 0.4908, 0.5144, 0.6282], ["Al", 0.9536, 0.7594, 0.6579], ["Si", 0.9586, 0.4771, 0.8948], ["O", 0.7983, 0.4729, 0.7145], ["O", 0.6952, 0.8779, 0.8739], ["Si", 0.4509, 0.6449, 0.8089], ["O", 0.1386, 0.7971, 0.9657], ["O", 0.1505, 0.1893, 0.774], ["O", 0.4125, 0.5367, 0.7805], ["O", 0.0982, 0.7244, 0.7258], ["Al", 0.1773, 0.6757, 0.6451], ["O", 0.0909, 0.4593, 0.7129], ["Si", 0.6272, 0.3335, 0.8648], ["O", 0.5688, 0.1815, 0.7294], ["Si", 0.4336, 0.857, 0.9448], ["O", 0.2925, 0.7625, 0.6773], ["O", 0.146, 0.8082, 0.6277], ["O", 0.0196, 0.6152, 0.7758], ["Si", 0.4884, 0.0651, 0.7046], ["O", 0.8, 0.6559, 0.9648], ["O", 0.9248, 0.9379, 0.7352], ["Al", 0.5217, 0.8132, 0.8858], ["O", 0.6514, 0.7956, 0.9663], ["O", 0.3222, 0.5429, 0.8301], ["O", 0.5087, 0.9958, 0.9658], ["O", 0.8569, 0.9978, 0.6745], ["O", 0.9748, 0.9897, 0.6262], ["Si", 0.8281, 0.8849, 0.8907], ["O", 0.6169, 0.2891, 0.8305], ["Al", 0.1824, 0.8442, 0.6949], ["Si", 0.8412, 0.3373, 0.9521], ["O", 0.0682, 0.4453, 0.877], ["O", 0.3069, 0.4415, 0.6743], ["O", 0.3537, 0.3518, 0.9108], ["O", 0.3466, 0.7079, 0.9637], ["O", 0.3127, 0.6635, 0.6265], ["O", 0.1982, 0.3478, 0.9643], ["O", 0.1043, 0.8962, 0.7691], ["Al", 0.7617, 0.7788, 0.7449], ["O", 0.5371, 0.0854, 0.7883], ["O", 0.4473, 0.9126, 0.8688], ["O", 0.0673, 0.2079, 0.707], ["O", 0.7266, 0.3679, 0.7774], ["O", 0.8571, 0.3497, 0.9173], ["Si", 0.6767, 0.6783, 0.9475], ["O", 0.5437, 0.2038, 0.8866], ["O", 0.3659, 0.1655, 0.6282], ["O", 0.5683, 0.4718, 0.6781], ["O", 0.8123, 0.4557, 0.8711], ["O", 0.7849, 0.6727, 0.7736], ["O", 0.5269, 0.1568, 0.6743], ["Al", 0.2358, 0.5628, 0.8607], ["Si", 0.9662, 0.282, 0.7071], ["Al", 0.8478, 0.5575, 0.7882], ["O", 0.8873, 0.9157, 0.7983], ["Al", 0.481, 0.6094, 0.7446], ["O", 0.8209, 0.8306, 0.9259], ["Si", 0.779, 0.7492, 0.8051], ["Al", 0.9953, 0.5592, 0.7065], ["O", 0.1381, 0.32, 0.6272], ["Si", 0.4115, 0.9129, 0.7933], ["Al", 0.7894, 0.6106, 0.861]]}, "definitions": "The barrier for holes is the channel's valence edge less the insulator's, and that for electrons is the insulator's conduction edge less the channel's. By our own rule, the glass's valence edge passes over one filled level for every 20 anions, which in oxides usually puts it 0.2 to 0.7 eV under the highest, and with nitrogen can put it further. Its conduction edge passes over up to as many empty levels that are spread over fewer than ten atoms.", "run_times": ["r²SCAN and HSE06 on the channel's crystal (8 atoms): 8 s on 16 vCPUs (Intel Xeon).", "melt, quench and vibrations of the glass with PET-MAD, 6 runs (121 atoms): 1,973 to 2,787 s each on 4 vCPUs (AMD EPYC).", "r²SCAN relaxation of the glass in the DFT code, 6 runs (121 atoms): 88 to 274 s each on 16 vCPUs (AMD EPYC).", "levels of the glass in the DFT code, once with HSE06 and twice with dielectric-dependent PBE0, 6 runs (121 atoms): 221 to 248 s each on 16 vCPUs (AMD EPYC).", "melt and quench of the insulator on the channel with PET-MAD, 10 runs (290 atoms): 1,175 to 1,760 s each on 16 vCPUs (AMD EPYC).", "r²SCAN relaxation of the stack in the DFT code, 10 runs (386 atoms): 161 to 604 s each on 16 vCPUs (AMD EPYC, Intel Xeon)."]}